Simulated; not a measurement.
{"material": "amorphous Si₀.₆Mg₀.₄O₁.₆ on 4H-SiC", "family": "amorphous insulators on GaN and silicon carbide", "design": {"channel": "4H-SiC", "host": "Si", "guest": "Mg", "share": 0.4, "nitrogen": 0}, "what": "one periodic stack of amorphous Si₀.₆Mg₀.₄O₁.₆ and 4H-SiC(0001), with two interfaces", "formula": "Mg17C120H24O81Si146", "method": "Quenched from the melt with the learned potential PET-MAD, and partly relaxed in r²SCAN with the channel's inner planes held. The barriers use this stack's line-up, HSE06 edges for the channel, and dielectric-dependent PBE0 edges for the vibrating glass. The channel is two mirrored halves, whose backs are capped with hydrogen and face each other across a gap.", "check_against_measurements": {"summary": "Barriers for holes were compared with 18 photoemission values from three groups, mostly of simple oxides on GaN. A change of insulator within one group's values was 0.63 eV off, against 1.03 eV for predicting no change, but among the metal oxides alone it was hardly better than predicting no change. Barriers for electrons failed the same check (1.6 eV off, no better than no change), and oxynitrides, the interface's own dipole and the other properties are unchecked.", "properties": {"barrier for holes": {"bar": "missed, with an error in a change of 0.63 eV, where 0.5 was allowed and predicting no change gives 1.03", "least_change_taken_as_resolved": "0.65 eV"}}, "failed": {"barrier for electrons": "an error in a change of 1.63 eV, against a bar of 0.50 and 1.60 for predicting no change"}}, "known_limit": "Against 12 measured cases on GaN and SiC, ten of this method's conduction edges were within about 0.8 eV, as often high as low. MgO's was about 3 eV too low, and that of an oxide of Al and Ti 1.5 eV too high. So a change in the barrier for electrons between insulators was no better than predicting none.", "caveats": ["By our own rule, a cell is partly crystallised if its cations' strongest Bragg peak is over half a perfect crystal's. Glassy ones have 0.15 to 0.4 of it, and some lie between.", "The hybrid's gaps of these glasses can miss those of real films by about 2 eV either way. Silica's is 9.9 eV against a measured 8.9 (Afanas'ev and Stesmans, 2000), and MgO's barriers on GaN are 2.3 eV for holes and 0.1 for electrons, against a measured 1.2 and 2.8 (Supardan and colleagues, 2019)."], "against_photoemission": "This very pair wasn't compared. In the check's SiO₂ on 4H-SiC, the insulator's conduction edge over the channel's valence edge is 0.13 eV above one group's measured value, and the barrier for holes is 0.88 eV above one group's measured value. This design may miss by another amount.", "quench_ps": 13.8, "partly_crystallised": false, "strongest_bragg_peak_of_the_cations": 0.214, "barriers_ev": {"electrons": 1.535, "holes": 3.331}, "r2scan_gap_at_one_k_point_ev": 2.932, "largest_force_left_ev_angstrom": 0.065, "structure_from_learned_potential": {"lattice_angstrom": [[9.228, 5.328, 0.0], [-9.228, 5.328, 0.0], [0.0, 0.0, 47.408]], "sites_fractional": [["Si", 0.0026, 0.5061, 0.5792], ["Si", 0.1617, 0.837, 0.5775], ["Si", 0.0023, 0.0018, 0.5773], ["Si", 0.1709, 0.34, 0.5803], ["Si", 0.3394, 0.6757, 0.5778], ["Si", 0.3335, 0.168, 0.5792], ["Si", 0.5006, 0.4966, 0.5804], ["Si", 0.6683, 0.838, 0.5761], ["Si", 0.5011, 0.0044, 0.5772], ["Si", 0.6683, 0.3404, 0.5787], ["Si", 0.8346, 0.6709, 0.5755], ["Si", 0.8373, 0.1697, 0.5794], ["C", 0.1697, 0.6721, 0.5656], ["C", 0.3328, 0.0008, 0.5651], ["C", 0.1678, 0.171, 0.5657], ["C", 0.3382, 0.5056, 0.5665], ["C", 0.5029, 0.8394, 0.5635], ["C", 0.5005, 0.3348, 0.5649], ["C", 0.6635, 0.6666, 0.5653], ["C", 0.8359, 0.0034, 0.5647], ["C", 0.6694, 0.1717, 0.5662], ["C", 0.8352, 0.503, 0.5646], ["C", 0.0004, 0.8374, 0.5627], ["C", 0.0023, 0.3376, 0.5658], ["Si", 0.1671, 0.6674, 0.5252], ["Si", 0.3331, 1.0, 0.525], ["Si", 0.1668, 0.1677, 0.5255], ["Si", 0.3343, 0.5006, 0.5257], ["Si", 0.5001, 0.8342, 0.5242], ["Si", 0.4999, 0.3338, 0.5253], ["Si", 0.6651, 0.6658, 0.525], ["Si", 0.8342, 0.001, 0.5248], ["Si", 0.6673, 0.1679, 0.5255], ["Si", 0.8336, 0.4998, 0.5249], ["Si", 0.0004, 0.8343, 0.5239], ["Si", 0.0004, 0.3339, 0.5257], ["C", 0.1667, 0.5, 0.5118], ["C", 0.3333, 0.8333, 0.5118], ["C", 0.1667, 1.0, 0.5118], ["C", 0.3333, 0.3333, 0.5118], ["C", 0.5, 0.6667, 0.5118], ["C", 0.5, 0.1667, 0.5118], ["C", 0.6667, 0.5, 0.5118], ["C", 0.8333, 0.8333, 0.5118], ["C", 0.6667, 1.0, 0.5118], ["C", 0.8333, 0.3333, 0.5118], ["C", 0.0, 0.6667, 0.5118], ["C", 0.0, 0.1667, 0.5118], ["Si", 0.1667, 0.5, 0.4718], ["Si", 0.3333, 0.8333, 0.4718], ["Si", 0.1667, 1.0, 0.4718], ["Si", 0.3333, 0.3333, 0.4718], ["Si", 0.5, 0.6667, 0.4718], ["Si", 0.5, 0.1667, 0.4718], ["Si", 0.6667, 0.5, 0.4718], ["Si", 0.8333, 0.8333, 0.4718], ["Si", 0.6667, 1.0, 0.4718], ["Si", 0.8333, 0.3333, 0.4718], ["Si", 0.0, 0.6667, 0.4718], ["Si", 0.0, 0.1667, 0.4718], ["C", 0.1667, 0.6667, 0.4585], ["C", 0.3333, 0.0, 0.4585], ["C", 0.1667, 0.1667, 0.4585], ["C", 0.3333, 0.5, 0.4585], ["C", 0.5, 0.8333, 0.4585], ["C", 0.5, 0.3333, 0.4585], ["C", 0.6667, 0.6667, 0.4585], ["C", 0.8333, 0.0, 0.4585], ["C", 0.6667, 0.1667, 0.4585], ["C", 0.8333, 0.5, 0.4585], ["C", 0.0, 0.8333, 0.4585], ["C", 0.0, 0.3333, 0.4585], ["Si", 0.1667, 0.6667, 0.4187], ["Si", 0.3333, 0.0, 0.4187], ["Si", 0.1667, 0.1667, 0.4187], ["Si", 0.3333, 0.5, 0.4187], ["Si", 0.5, 0.8333, 0.4187], ["Si", 0.5, 0.3333, 0.4187], ["Si", 0.6667, 0.6667, 0.4187], ["Si", 0.8333, 0.0, 0.4187], ["Si", 0.6667, 0.1667, 0.4187], ["Si", 0.8333, 0.5, 0.4187], ["Si", 0.0, 0.8333, 0.4187], ["Si", 0.0, 0.3333, 0.4187], ["C", 1.0, 0.5, 0.4056], ["C", 0.1667, 0.8333, 0.4056], ["C", 0.0, 0.0, 0.4056], ["C", 0.1667, 0.3333, 0.4056], ["C", 0.3333, 0.6667, 0.4056], ["C", 0.3333, 0.1667, 0.4056], ["C", 0.5, 0.5, 0.4056], ["C", 0.6667, 0.8333, 0.4056], ["C", 0.5, 1.0, 0.4056], ["C", 0.6667, 0.3333, 0.4056], ["C", 0.8333, 0.6667, 0.4056], ["C", 0.8333, 0.1667, 0.4056], ["Si", 1.0, 0.5, 0.3656], ["Si", 0.1667, 0.8333, 0.3656], ["Si", 0.0, 0.0, 0.3656], ["Si", 0.1667, 0.3333, 0.3656], ["Si", 0.3333, 0.6667, 0.3656], ["Si", 0.3333, 0.1667, 0.3656], ["Si", 0.5, 0.5, 0.3656], ["Si", 0.6667, 0.8333, 0.3656], ["Si", 0.5, 1.0, 0.3656], ["Si", 0.6667, 0.3333, 0.3656], ["Si", 0.8333, 0.6667, 0.3656], ["Si", 0.8333, 0.1667, 0.3656], ["C", 0.1667, 0.6667, 0.3523], ["C", 0.3333, 0.0, 0.3523], ["C", 0.1667, 0.1667, 0.3523], ["C", 0.3333, 0.5, 0.3523], ["C", 0.5, 0.8333, 0.3523], ["C", 0.5, 0.3333, 0.3523], ["C", 0.6667, 0.6667, 0.3523], ["C", 0.8333, 0.0, 0.3523], ["C", 0.6667, 0.1667, 0.3523], ["C", 0.8333, 0.5, 0.3523], ["C", 0.0, 0.8333, 0.3523], ["C", 0.0, 0.3333, 0.3523], ["H", 0.1667, 0.6667, 0.3297], ["H", 0.3333, 0.0, 0.3297], ["H", 0.1667, 0.1667, 0.3297], ["H", 0.3333, 0.5, 0.3297], ["H", 0.5, 0.8333, 0.3297], ["H", 0.5, 0.3333, 0.3297], ["H", 0.6667, 0.6667, 0.3297], ["H", 0.8333, 0.0, 0.3297], ["H", 0.6667, 0.1667, 0.3297], ["H", 0.8333, 0.5, 0.3297], ["H", 0.0, 0.8333, 0.3297], ["H", 0.0, 0.3333, 0.3297], ["Si", 0.9964, 0.5024, 0.0009], ["Si", 0.166, 0.84, 0.0017], ["Si", 0.9978, 0.0085, 0.9997], ["Si", 0.1676, 0.3392, 0.9992], ["Si", 0.3339, 0.6709, 0.9966], ["Si", 0.3295, 0.171, 0.002], ["Si", 0.506, 0.5039, 0.9992], ["Si", 0.665, 0.8389, 0.9998], ["Si", 0.4929, 0.0052, 0.9986], ["Si", 0.661, 0.3332, 0.0003], ["Si", 0.8407, 0.6754, 0.0009], ["Si", 0.8288, 0.1716, 0.0002], ["C", 0.1667, 0.67, 0.0122], ["C", 0.3315, 0.005, 0.0145], ["C", 0.165, 0.1726, 0.0136], ["C", 0.338, 0.5063, 0.0114], ["C", 0.496, 0.838, 0.0116], ["C", 0.4978, 0.3367, 0.0137], ["C", 0.6696, 0.6708, 0.0125], ["C", 0.8307, 0.004, 0.0138], ["C", 0.6599, 0.168, 0.0131], ["C", 0.8299, 0.502, 0.0132], ["C", 0.0012, 0.8414, 0.014], ["C", 0.0013, 0.3389, 0.0133], ["Si", 0.1674, 0.667, 0.0527], ["Si", 0.3335, 0.0009, 0.0537], ["Si", 0.166, 0.1676, 0.0533], ["Si", 0.3344, 0.5014, 0.0523], ["Si", 0.499, 0.8344, 0.0523], ["Si", 0.4995, 0.334, 0.0535], ["Si", 0.6671, 0.6672, 0.0529], ["Si", 0.8328, 0.0006, 0.053], ["Si", 0.665, 0.1662, 0.0529], ["Si", 0.8326, 0.4999, 0.0533], ["Si", 0.0, 0.835, 0.0535], ["Si", 0.0006, 0.3343, 0.053], ["C", 0.1667, 0.5, 0.0663], ["C", 0.3333, 0.8333, 0.0663], ["C", 0.1667, 1.0, 0.0663], ["C", 0.3333, 0.3333, 0.0663], ["C", 0.5, 0.6667, 0.0663], ["C", 0.5, 0.1667, 0.0663], ["C", 0.6667, 0.5, 0.0663], ["C", 0.8333, 0.8333, 0.0663], ["C", 0.6667, 1.0, 0.0663], ["C", 0.8333, 0.3333, 0.0663], ["C", 0.0, 0.6667, 0.0663], ["C", 0.0, 0.1667, 0.0663], ["Si", 0.1667, 0.5, 0.1062], ["Si", 0.3333, 0.8333, 0.1062], ["Si", 0.1667, 1.0, 0.1062], ["Si", 0.3333, 0.3333, 0.1062], ["Si", 0.5, 0.6667, 0.1062], ["Si", 0.5, 0.1667, 0.1062], ["Si", 0.6667, 0.5, 0.1062], ["Si", 0.8333, 0.8333, 0.1062], ["Si", 0.6667, 1.0, 0.1062], ["Si", 0.8333, 0.3333, 0.1062], ["Si", 0.0, 0.6667, 0.1062], ["Si", 0.0, 0.1667, 0.1062], ["C", 0.1667, 0.6667, 0.1195], ["C", 0.3333, 0.0, 0.1195], ["C", 0.1667, 0.1667, 0.1195], ["C", 0.3333, 0.5, 0.1195], ["C", 0.5, 0.8333, 0.1195], ["C", 0.5, 0.3333, 0.1195], ["C", 0.6667, 0.6667, 0.1195], ["C", 0.8333, 0.0, 0.1195], ["C", 0.6667, 0.1667, 0.1195], ["C", 0.8333, 0.5, 0.1195], ["C", 0.0, 0.8333, 0.1195], ["C", 0.0, 0.3333, 0.1195], ["Si", 0.1667, 0.6667, 0.1593], ["Si", 0.3333, 0.0, 0.1593], ["Si", 0.1667, 0.1667, 0.1593], ["Si", 0.3333, 0.5, 0.1593], ["Si", 0.5, 0.8333, 0.1593], ["Si", 0.5, 0.3333, 0.1593], ["Si", 0.6667, 0.6667, 0.1593], ["Si", 0.8333, 0.0, 0.1593], ["Si", 0.6667, 0.1667, 0.1593], ["Si", 0.8333, 0.5, 0.1593], ["Si", 0.0, 0.8333, 0.1593], ["Si", 0.0, 0.3333, 0.1593], ["C", 1.0, 0.5, 0.1725], ["C", 0.1667, 0.8333, 0.1725], ["C", 0.0, 0.0, 0.1725], ["C", 0.1667, 0.3333, 0.1725], ["C", 0.3333, 0.6667, 0.1725], ["C", 0.3333, 0.1667, 0.1725], ["C", 0.5, 0.5, 0.1725], ["C", 0.6667, 0.8333, 0.1725], ["C", 0.5, 1.0, 0.1725], ["C", 0.6667, 0.3333, 0.1725], ["C", 0.8333, 0.6667, 0.1725], ["C", 0.8333, 0.1667, 0.1725], ["Si", 1.0, 0.5, 0.2124], ["Si", 0.1667, 0.8333, 0.2124], ["Si", 0.0, 0.0, 0.2124], ["Si", 0.1667, 0.3333, 0.2124], ["Si", 0.3333, 0.6667, 0.2124], ["Si", 0.3333, 0.1667, 0.2124], ["Si", 0.5, 0.5, 0.2124], ["Si", 0.6667, 0.8333, 0.2124], ["Si", 0.5, 1.0, 0.2124], ["Si", 0.6667, 0.3333, 0.2124], ["Si", 0.8333, 0.6667, 0.2124], ["Si", 0.8333, 0.1667, 0.2124], ["C", 0.1667, 0.6667, 0.2257], ["C", 0.3333, 0.0, 0.2257], ["C", 0.1667, 0.1667, 0.2257], ["C", 0.3333, 0.5, 0.2257], ["C", 0.5, 0.8333, 0.2257], ["C", 0.5, 0.3333, 0.2257], ["C", 0.6667, 0.6667, 0.2257], ["C", 0.8333, 0.0, 0.2257], ["C", 0.6667, 0.1667, 0.2257], ["C", 0.8333, 0.5, 0.2257], ["C", 0.0, 0.8333, 0.2257], ["C", 0.0, 0.3333, 0.2257], ["H", 0.1667, 0.6667, 0.2483], ["H", 0.3333, 0.0, 0.2483], ["H", 0.1667, 0.1667, 0.2483], ["H", 0.3333, 0.5, 0.2483], ["H", 0.5, 0.8333, 0.2483], ["H", 0.5, 0.3333, 0.2483], ["H", 0.6667, 0.6667, 0.2483], ["H", 0.8333, 0.0, 0.2483], ["H", 0.6667, 0.1667, 0.2483], ["H", 0.8333, 0.5, 0.2483], ["H", 0.0, 0.8333, 0.2483], ["H", 0.0, 0.3333, 0.2483], ["O", 0.5071, 0.2794, 0.6589], ["Si", 0.8035, 0.388, 0.7617], ["O", 0.8147, 0.6892, 0.7027], ["Mg", 0.1499, 0.6976, 0.6401], ["O", 0.9785, 0.9018, 0.9019], ["O", 0.2939, 0.476, 0.9106], ["Si", 0.5889, 0.4112, 0.6362], ["Mg", 0.971, 0.1886, 0.9452], ["O", 0.8383, 0.864, 0.7423], ["Si", 0.8283, 0.686, 0.6692], ["Si", 0.6224, 0.936, 0.6919], ["O", 0.6589, 0.8272, 0.9661], ["Mg", 0.3274, 0.3461, 0.939], ["Mg", 0.2665, 0.4624, 0.8428], ["O", 0.1703, 0.3395, 0.9647], ["O", 0.4807, 0.311, 0.7314], ["O", 0.2978, 0.6555, 0.8405], ["Mg", 0.1543, 0.5343, 0.9377], ["Si", 0.3788, 0.334, 0.8138], ["Si", 0.8054, 0.8043, 0.8885], ["O", 0.3359, 0.1596, 0.6124], ["O", 0.6026, 0.6, 0.7415], ["O", 0.6724, 0.1923, 0.8309], ["Mg", 0.5169, 0.7522, 0.935], ["O", 0.2212, 0.3236, 0.8108], ["Si", 0.3547, 0.9228, 0.692], ["O", 0.6428, 0.333, 0.9658], ["O", 0.1009, 0.5812, 0.7014], ["O", 0.6575, 0.8544, 0.6111], ["Si", 0.308, 0.0078, 0.953], ["O", 0.4472, 0.4341, 0.8422], ["Si", 0.9451, 0.4493, 0.7102], ["O", 0.0682, 0.682, 0.8579], ["Mg", 0.0032, 0.3482, 0.6309], ["O", 0.874, 0.6905, 0.966], ["O", 0.9901, 0.9754, 0.6123], ["O", 0.3629, 0.7744, 0.6998], ["O", 0.8037, 0.4153, 0.693], ["O", 0.0122, 0.5165, 0.6132], ["O", 0.2577, 0.0098, 0.9207], ["O", 0.2057, 0.0582, 0.8686], ["O", 0.7907, 0.0594, 0.6787], ["O", 0.8607, 0.8395, 0.653], ["O", 0.7716, 0.5141, 0.9279], ["O", 0.781, 0.9311, 0.8722], ["Si", 0.7054, 0.9943, 0.898], ["Si", 0.9611, 0.0324, 0.7407], ["Mg", 0.0528, 0.1986, 0.7888], ["O", 0.9571, 0.3007, 0.7101], ["O", 0.0396, 0.644, 0.9196], ["O", 0.8249, 0.1865, 0.9675], ["Si", 0.2237, 0.7464, 0.8466], ["O", 0.989, 0.5167, 0.9658], ["Mg", 0.2562, 0.4083, 0.6547], ["O", 0.3245, 0.1607, 0.9664], ["O", 0.645, 0.9757, 0.7277], ["O", 0.7102, 0.2364, 0.7434], ["O", 0.5014, 0.3695, 0.9163], ["O", 0.8521, 0.3401, 0.7904], ["O", 0.3678, 0.7129, 0.6126], ["O", 0.5024, 0.9915, 0.6131], ["Mg", 0.8318, 0.8791, 0.9438], ["Si", 0.1471, 0.0358, 0.9009], ["O", 0.2147, 0.5737, 0.6557], ["O", 0.1777, 0.3548, 0.6141], ["Si", 0.9549, 0.1802, 0.6898], ["O", 0.2923, 0.9006, 0.66], ["O", 0.6619, 0.0585, 0.784], ["O", 0.5034, 0.475, 0.6156], ["O", 0.5211, 0.4905, 0.9633], ["Mg", 0.407, 0.0843, 0.64], ["O", 0.0219, 0.3469, 0.9174], ["Si", 0.7192, 0.0919, 0.7514], ["O", 0.1095, 0.0949, 0.759], ["Si", 0.6109, 0.4261, 0.9425], ["O", 0.6973, 0.7465, 0.9152], ["O", 0.3586, 0.1728, 0.8213], ["O", 0.7329, 0.3913, 0.8718], ["Si", 0.5558, 0.4406, 0.7546], ["O", 0.1071, 0.3112, 0.8664], ["O", 0.7048, 0.4576, 0.7678], ["Mg", 0.2827, 0.1397, 0.7336], ["O", 0.3325, 0.6657, 0.9618], ["O", 0.0126, 0.0892, 0.7087], ["O", 0.4559, 0.0085, 0.9638], ["O", 0.9946, 0.0189, 0.9657], ["O", 0.89, 0.124, 0.7563], ["Si", 0.6594, 0.2244, 0.8638], ["O", 0.0444, 0.2434, 0.6614], ["Si", 0.7161, 0.7352, 0.7219], ["Si", 0.9704, 0.8195, 0.6275], ["O", 0.7393, 0.1432, 0.8794], ["O", 0.8474, 0.1651, 0.6138], ["O", 0.9821, 0.7136, 0.6548], ["O", 0.3118, 0.9168, 0.8398], ["O", 0.3066, 0.4865, 0.6945], ["O", 0.6891, 0.5487, 0.6561], ["O", 0.8967, 0.1552, 0.8175], ["O", 0.559, 0.8673, 0.6579], ["Si", 0.3408, 0.0769, 0.8492], ["O", 0.454, 0.3943, 0.7831], ["O", 0.9426, 0.4906, 0.7436], ["O", 0.8417, 0.6871, 0.6093], ["O", 0.1757, 0.8616, 0.9671], ["O", 0.4852, 0.1517, 0.8688], ["O", 0.5421, 0.8925, 0.9059], ["Si", 0.2547, 0.6016, 0.6895], ["O", 0.7822, 0.6651, 0.8717], ["O", 0.2939, 0.9933, 0.7136], ["O", 0.6683, 0.356, 0.6134], ["O", 0.641, 0.791, 0.6995], ["O", 0.1276, 0.833, 0.6121], ["O", 0.8304, 0.0396, 0.9207], ["Mg", 0.5906, 0.4661, 0.8748], ["Si", 0.5142, 0.851, 0.6259], ["Mg", 0.599, 0.2715, 0.6975], ["O", 0.1573, 0.1908, 0.9115], ["Mg", 0.913, 0.1433, 0.8576], ["O", 0.5355, 0.0415, 0.6894], ["Si", 0.1441, 0.3388, 0.8995], ["Mg", 0.9089, 0.5818, 0.8835], ["Si", 0.9268, 0.5994, 0.9449], ["Si", 0.7693, 0.1832, 0.8063], ["Mg", 0.8364, 0.0027, 0.6382]]}, "structure_after_r2scan": {"lattice_angstrom": [[9.228, 5.328, 0.0], [-9.228, 5.328, 0.0], [0.0, 0.0, 47.408]], "sites_fractional": [["Si", 0.0017, 0.5017, 0.5786], ["Si", 0.1619, 0.8334, 0.577], ["Si", 0.0021, 0.9979, 0.577], ["Si", 0.1691, 0.3348, 0.5799], ["Si", 0.3382, 0.6711, 0.5779], ["Si", 0.3329, 0.1646, 0.579], ["Si", 0.5004, 0.4924, 0.5804], ["Si", 0.6683, 0.8348, 0.5763], ["Si", 0.5014, 0.0004, 0.5774], ["Si", 0.6679, 0.3362, 0.5783], ["Si", 0.8342, 0.6671, 0.5753], ["Si", 0.8378, 0.1675, 0.5795], ["C", 0.1695, 0.6688, 0.5654], ["C", 0.3334, 0.9979, 0.5652], ["C", 0.1674, 0.1674, 0.5655], ["C", 0.3375, 0.5018, 0.5667], ["C", 0.5023, 0.8355, 0.5637], ["C", 0.5, 0.3313, 0.5648], ["C", 0.6633, 0.6638, 0.5654], ["C", 0.8358, 0.0005, 0.5649], ["C", 0.6691, 0.168, 0.5663], ["C", 0.8345, 0.4997, 0.5644], ["C", 0.0002, 0.8339, 0.5626], ["C", 0.002, 0.3344, 0.5654], ["Si", 0.1672, 0.6669, 0.5252], ["Si", 0.3333, 0.9995, 0.5251], ["Si", 0.1666, 0.167, 0.5255], ["Si", 0.3343, 0.5001, 0.5258], ["Si", 0.5001, 0.8337, 0.5244], ["Si", 0.4998, 0.3332, 0.5253], ["Si", 0.6649, 0.6653, 0.5251], ["Si", 0.8342, 0.0006, 0.525], ["Si", 0.6673, 0.1672, 0.5255], ["Si", 0.8334, 0.4993, 0.5249], ["Si", 0.0004, 0.8338, 0.5239], ["Si", 0.0002, 0.3332, 0.5256], ["C", 0.1667, 0.5, 0.5118], ["C", 0.3333, 0.8333, 0.5118], ["C", 0.1667, 1.0, 0.5118], ["C", 0.3333, 0.3333, 0.5118], ["C", 0.5, 0.6667, 0.5118], ["C", 0.5, 0.1667, 0.5118], ["C", 0.6667, 0.5, 0.5118], ["C", 0.8333, 0.8333, 0.5118], ["C", 0.6667, 1.0, 0.5118], ["C", 0.8333, 0.3333, 0.5118], ["C", 0.0, 0.6667, 0.5118], ["C", 0.0, 0.1667, 0.5118], ["Si", 0.1667, 0.5, 0.4718], ["Si", 0.3333, 0.8333, 0.4718], ["Si", 0.1667, 1.0, 0.4718], ["Si", 0.3333, 0.3333, 0.4718], ["Si", 0.5, 0.6667, 0.4718], ["Si", 0.5, 0.1667, 0.4718], ["Si", 0.6667, 0.5, 0.4718], ["Si", 0.8333, 0.8333, 0.4718], ["Si", 0.6667, 1.0, 0.4718], ["Si", 0.8333, 0.3333, 0.4718], ["Si", 0.0, 0.6667, 0.4718], ["Si", 0.0, 0.1667, 0.4718], ["C", 0.1667, 0.6667, 0.4585], ["C", 0.3333, 0.0, 0.4585], ["C", 0.1667, 0.1667, 0.4585], ["C", 0.3333, 0.5, 0.4585], ["C", 0.5, 0.8333, 0.4585], ["C", 0.5, 0.3333, 0.4585], ["C", 0.6667, 0.6667, 0.4585], ["C", 0.8333, 0.0, 0.4585], ["C", 0.6667, 0.1667, 0.4585], ["C", 0.8333, 0.5, 0.4585], ["C", 0.0, 0.8333, 0.4585], ["C", 0.0, 0.3333, 0.4585], ["Si", 0.1667, 0.6667, 0.4187], ["Si", 0.3333, 0.0, 0.4187], ["Si", 0.1667, 0.1667, 0.4187], ["Si", 0.3333, 0.5, 0.4187], ["Si", 0.5, 0.8333, 0.4187], ["Si", 0.5, 0.3333, 0.4187], ["Si", 0.6667, 0.6667, 0.4187], ["Si", 0.8333, 0.0, 0.4187], ["Si", 0.6667, 0.1667, 0.4187], ["Si", 0.8333, 0.5, 0.4187], ["Si", 0.0, 0.8333, 0.4187], ["Si", 0.0, 0.3333, 0.4187], ["C", 1.0, 0.5, 0.4056], ["C", 0.1667, 0.8333, 0.4056], ["C", 0.0, 0.0, 0.4056], ["C", 0.1667, 0.3333, 0.4056], ["C", 0.3333, 0.6667, 0.4056], ["C", 0.3333, 0.1667, 0.4056], ["C", 0.5, 0.5, 0.4056], ["C", 0.6667, 0.8333, 0.4056], ["C", 0.5, 1.0, 0.4056], ["C", 0.6667, 0.3333, 0.4056], ["C", 0.8333, 0.6667, 0.4056], ["C", 0.8333, 0.1667, 0.4056], ["Si", 1.0, 0.5, 0.3656], ["Si", 0.1667, 0.8333, 0.3656], ["Si", 0.0, 0.0, 0.3656], ["Si", 0.1667, 0.3333, 0.3656], ["Si", 0.3333, 0.6667, 0.3656], ["Si", 0.3333, 0.1667, 0.3656], ["Si", 0.5, 0.5, 0.3656], ["Si", 0.6667, 0.8333, 0.3656], ["Si", 0.5, 1.0, 0.3656], ["Si", 0.6667, 0.3333, 0.3656], ["Si", 0.8333, 0.6667, 0.3656], ["Si", 0.8333, 0.1667, 0.3656], ["C", 0.1667, 0.6667, 0.3523], ["C", 0.3333, 0.0, 0.3523], ["C", 0.1667, 0.1667, 0.3523], ["C", 0.3333, 0.5, 0.3523], ["C", 0.5, 0.8333, 0.3523], ["C", 0.5, 0.3333, 0.3523], ["C", 0.6667, 0.6667, 0.3523], ["C", 0.8333, 0.0, 0.3523], ["C", 0.6667, 0.1667, 0.3523], ["C", 0.8333, 0.5, 0.3523], ["C", 0.0, 0.8333, 0.3523], ["C", 0.0, 0.3333, 0.3523], ["H", 0.1667, 0.6667, 0.3297], ["H", 0.3333, 0.0, 0.3297], ["H", 0.1667, 0.1667, 0.3297], ["H", 0.3333, 0.5, 0.3297], ["H", 0.5, 0.8333, 0.3297], ["H", 0.5, 0.3333, 0.3297], ["H", 0.6667, 0.6667, 0.3297], ["H", 0.8333, 0.0, 0.3297], ["H", 0.6667, 0.1667, 0.3297], ["H", 0.8333, 0.5, 0.3297], ["H", 0.0, 0.8333, 0.3297], ["H", 0.0, 0.3333, 0.3297], ["Si", 0.996, 0.4979, 0.0013], ["Si", 0.1655, 0.8351, 0.0018], ["Si", 0.997, 0.003, 0.9999], ["Si", 0.1664, 0.334, 0.9991], ["Si", 0.3331, 0.6653, 0.9967], ["Si", 0.329, 0.1657, 0.0019], ["Si", 0.5052, 0.4991, 0.9992], ["Si", 0.6649, 0.8341, 0.9997], ["Si", 0.4938, 0.0007, 0.9988], ["Si", 0.6609, 0.3289, 0.0007], ["Si", 0.8404, 0.67, 0.0008], ["Si", 0.8284, 0.167, 0.0], ["C", 0.1663, 0.666, 0.0122], ["C", 0.3314, 0.0009, 0.0144], ["C", 0.1647, 0.168, 0.0134], ["C", 0.337, 0.5013, 0.0114], ["C", 0.4961, 0.8337, 0.0115], ["C", 0.497, 0.3322, 0.0136], ["C", 0.6694, 0.6664, 0.0123], ["C", 0.8302, 0.9999, 0.0137], ["C", 0.6604, 0.1643, 0.0132], ["C", 0.8297, 0.498, 0.0133], ["C", 0.0004, 0.8365, 0.0139], ["C", 0.0006, 0.3346, 0.0133], ["Si", 0.1674, 0.6664, 0.0527], ["Si", 0.3334, 0.0003, 0.0537], ["Si", 0.1659, 0.1669, 0.0531], ["Si", 0.3343, 0.5004, 0.0522], ["Si", 0.499, 0.8336, 0.0522], ["Si", 0.4991, 0.3331, 0.0534], ["Si", 0.6672, 0.6664, 0.0528], ["Si", 0.8326, 0.9998, 0.0529], ["Si", 0.6649, 0.1655, 0.0529], ["Si", 0.8324, 0.4994, 0.0533], ["Si", 0.9998, 0.8342, 0.0534], ["Si", 0.0005, 0.3335, 0.0529], ["C", 0.1667, 0.5, 0.0663], ["C", 0.3333, 0.8333, 0.0663], ["C", 0.1667, 1.0, 0.0663], ["C", 0.3333, 0.3333, 0.0663], ["C", 0.5, 0.6667, 0.0663], ["C", 0.5, 0.1667, 0.0663], ["C", 0.6667, 0.5, 0.0663], ["C", 0.8333, 0.8333, 0.0663], ["C", 0.6667, 1.0, 0.0663], ["C", 0.8333, 0.3333, 0.0663], ["C", 0.0, 0.6667, 0.0663], ["C", 0.0, 0.1667, 0.0663], ["Si", 0.1667, 0.5, 0.1062], ["Si", 0.3333, 0.8333, 0.1062], ["Si", 0.1667, 1.0, 0.1062], ["Si", 0.3333, 0.3333, 0.1062], ["Si", 0.5, 0.6667, 0.1062], ["Si", 0.5, 0.1667, 0.1062], ["Si", 0.6667, 0.5, 0.1062], ["Si", 0.8333, 0.8333, 0.1062], ["Si", 0.6667, 1.0, 0.1062], ["Si", 0.8333, 0.3333, 0.1062], ["Si", 0.0, 0.6667, 0.1062], ["Si", 0.0, 0.1667, 0.1062], ["C", 0.1667, 0.6667, 0.1195], ["C", 0.3333, 0.0, 0.1195], ["C", 0.1667, 0.1667, 0.1195], ["C", 0.3333, 0.5, 0.1195], ["C", 0.5, 0.8333, 0.1195], ["C", 0.5, 0.3333, 0.1195], ["C", 0.6667, 0.6667, 0.1195], ["C", 0.8333, 0.0, 0.1195], ["C", 0.6667, 0.1667, 0.1195], ["C", 0.8333, 0.5, 0.1195], ["C", 0.0, 0.8333, 0.1195], ["C", 0.0, 0.3333, 0.1195], ["Si", 0.1667, 0.6667, 0.1593], ["Si", 0.3333, 0.0, 0.1593], ["Si", 0.1667, 0.1667, 0.1593], ["Si", 0.3333, 0.5, 0.1593], ["Si", 0.5, 0.8333, 0.1593], ["Si", 0.5, 0.3333, 0.1593], ["Si", 0.6667, 0.6667, 0.1593], ["Si", 0.8333, 0.0, 0.1593], ["Si", 0.6667, 0.1667, 0.1593], ["Si", 0.8333, 0.5, 0.1593], ["Si", 0.0, 0.8333, 0.1593], ["Si", 0.0, 0.3333, 0.1593], ["C", 1.0, 0.5, 0.1725], ["C", 0.1667, 0.8333, 0.1725], ["C", 0.0, 0.0, 0.1725], ["C", 0.1667, 0.3333, 0.1725], ["C", 0.3333, 0.6667, 0.1725], ["C", 0.3333, 0.1667, 0.1725], ["C", 0.5, 0.5, 0.1725], ["C", 0.6667, 0.8333, 0.1725], ["C", 0.5, 1.0, 0.1725], ["C", 0.6667, 0.3333, 0.1725], ["C", 0.8333, 0.6667, 0.1725], ["C", 0.8333, 0.1667, 0.1725], ["Si", 1.0, 0.5, 0.2124], ["Si", 0.1667, 0.8333, 0.2124], ["Si", 0.0, 0.0, 0.2124], ["Si", 0.1667, 0.3333, 0.2124], ["Si", 0.3333, 0.6667, 0.2124], ["Si", 0.3333, 0.1667, 0.2124], ["Si", 0.5, 0.5, 0.2124], ["Si", 0.6667, 0.8333, 0.2124], ["Si", 0.5, 1.0, 0.2124], ["Si", 0.6667, 0.3333, 0.2124], ["Si", 0.8333, 0.6667, 0.2124], ["Si", 0.8333, 0.1667, 0.2124], ["C", 0.1667, 0.6667, 0.2257], ["C", 0.3333, 0.0, 0.2257], ["C", 0.1667, 0.1667, 0.2257], ["C", 0.3333, 0.5, 0.2257], ["C", 0.5, 0.8333, 0.2257], ["C", 0.5, 0.3333, 0.2257], ["C", 0.6667, 0.6667, 0.2257], ["C", 0.8333, 0.0, 0.2257], ["C", 0.6667, 0.1667, 0.2257], ["C", 0.8333, 0.5, 0.2257], ["C", 0.0, 0.8333, 0.2257], ["C", 0.0, 0.3333, 0.2257], ["H", 0.1667, 0.6667, 0.2483], ["H", 0.3333, 0.0, 0.2483], ["H", 0.1667, 0.1667, 0.2483], ["H", 0.3333, 0.5, 0.2483], ["H", 0.5, 0.8333, 0.2483], ["H", 0.5, 0.3333, 0.2483], ["H", 0.6667, 0.6667, 0.2483], ["H", 0.8333, 0.0, 0.2483], ["H", 0.6667, 0.1667, 0.2483], ["H", 0.8333, 0.5, 0.2483], ["H", 0.0, 0.8333, 0.2483], ["H", 0.0, 0.3333, 0.2483], ["O", 0.5054, 0.2662, 0.6584], ["Si", 0.7991, 0.3532, 0.763], ["O", 0.8168, 0.6705, 0.7021], ["Mg", 0.1505, 0.6842, 0.6383], ["O", 0.9783, 0.8783, 0.9022], ["O", 0.2925, 0.4533, 0.9102], ["Si", 0.5877, 0.4003, 0.6359], ["Mg", 0.9651, 0.1696, 0.9452], ["O", 0.8312, 0.8335, 0.7425], ["Si", 0.8309, 0.6759, 0.6684], ["Si", 0.6179, 0.9096, 0.6918], ["O", 0.6594, 0.8187, 0.966], ["Mg", 0.3242, 0.3264, 0.9394], ["Mg", 0.2655, 0.4313, 0.8423], ["O", 0.1678, 0.3323, 0.9644], ["O", 0.4774, 0.2789, 0.7318], ["O", 0.2947, 0.6236, 0.8398], ["Mg", 0.1516, 0.5096, 0.9391], ["Si", 0.3762, 0.3, 0.8139], ["Si", 0.8043, 0.7777, 0.8894], ["O", 0.333, 0.1551, 0.6123], ["O", 0.6003, 0.568, 0.7407], ["O", 0.6644, 0.1554, 0.8315], ["Mg", 0.5143, 0.7307, 0.9361], ["O", 0.218, 0.2882, 0.8108], ["Si", 0.3491, 0.8965, 0.6913], ["O", 0.6425, 0.3259, 0.9663], ["O", 0.0919, 0.5506, 0.7026], ["O", 0.6582, 0.8508, 0.6113], ["Si", 0.3095, 0.9992, 0.9531], ["O", 0.4445, 0.4008, 0.8422], ["Si", 0.9384, 0.4168, 0.7114], ["O", 0.0608, 0.6408, 0.8575], ["Mg", 0.0063, 0.3479, 0.6323], ["O", 0.8741, 0.6811, 0.9655], ["O", 0.9916, 0.969, 0.6121], ["O", 0.3485, 0.7437, 0.6983], ["O", 0.7957, 0.3829, 0.6949], ["O", 0.011, 0.5103, 0.6125], ["O", 0.2613, 0.9965, 0.9205], ["O", 0.2016, 0.033, 0.8685], ["O", 0.7836, 0.0339, 0.6788], ["O", 0.8646, 0.8318, 0.6531], ["O", 0.7712, 0.4996, 0.9278], ["O", 0.778, 0.9024, 0.8728], ["Si", 0.7024, 0.9665, 0.8983], ["Si", 0.9562, 0.0009, 0.7405], ["Mg", 0.0473, 0.1624, 0.7894], ["O", 0.9552, 0.2712, 0.7103], ["O", 0.0375, 0.6274, 0.9193], ["O", 0.8243, 0.1778, 0.9672], ["Si", 0.2175, 0.7107, 0.8467], ["O", 0.9878, 0.5062, 0.966], ["Mg", 0.252, 0.3816, 0.6531], ["O", 0.3231, 0.1525, 0.966], ["O", 0.64, 0.9444, 0.728], ["O", 0.7052, 0.2025, 0.7449], ["O", 0.5005, 0.3534, 0.9167], ["O", 0.8443, 0.3051, 0.792], ["O", 0.3645, 0.7055, 0.613], ["O", 0.5024, 0.9843, 0.6135], ["Mg", 0.8322, 0.8591, 0.9446], ["Si", 0.1455, 0.0148, 0.901], ["O", 0.1883, 0.5387, 0.6551], ["O", 0.1728, 0.3434, 0.6138], ["Si", 0.9488, 0.1503, 0.6897], ["O", 0.2931, 0.884, 0.659], ["O", 0.6584, 0.0215, 0.7847], ["O", 0.503, 0.4672, 0.6157], ["O", 0.5207, 0.4832, 0.963], ["Mg", 0.3982, 0.07, 0.639], ["O", 0.0194, 0.3271, 0.9167], ["Si", 0.7148, 0.058, 0.7521], ["O", 0.1041, 0.0601, 0.7588], ["Si", 0.6107, 0.4167, 0.9427], ["O", 0.6978, 0.7225, 0.9163], ["O", 0.3561, 0.1386, 0.8212], ["O", 0.7256, 0.36, 0.8718], ["Si", 0.5543, 0.41, 0.7547], ["O", 0.1048, 0.2859, 0.8662], ["O", 0.7033, 0.4275, 0.7678], ["Mg", 0.2816, 0.1051, 0.7355], ["O", 0.3305, 0.6543, 0.962], ["O", 0.004, 0.057, 0.7084], ["O", 0.457, 0.0017, 0.964], ["O", 0.9926, 0.0089, 0.9658], ["O", 0.8869, 0.0928, 0.7564], ["Si", 0.6534, 0.1925, 0.8642], ["O", 0.0333, 0.2094, 0.6603], ["Si", 0.7115, 0.7067, 0.7213], ["Si", 0.9729, 0.8124, 0.6272], ["O", 0.7359, 0.1145, 0.8796], ["O", 0.8504, 0.1648, 0.6138], ["O", 0.9843, 0.7036, 0.6541], ["O", 0.3014, 0.882, 0.8408], ["O", 0.2995, 0.461, 0.6923], ["O", 0.6918, 0.5365, 0.6557], ["O", 0.8918, 0.1193, 0.8182], ["O", 0.548, 0.8425, 0.6585], ["Si", 0.3355, 0.0443, 0.8496], ["O", 0.4519, 0.3619, 0.7832], ["O", 0.9402, 0.454, 0.7452], ["O", 0.8433, 0.6822, 0.609], ["O", 0.1756, 0.8551, 0.9671], ["O", 0.4791, 0.1178, 0.8694], ["O", 0.5389, 0.8643, 0.9059], ["Si", 0.2407, 0.5712, 0.6884], ["O", 0.7797, 0.6381, 0.8724], ["O", 0.2841, 0.9626, 0.7131], ["O", 0.6674, 0.3478, 0.6129], ["O", 0.6346, 0.7621, 0.6992], ["O", 0.1295, 0.828, 0.6118], ["O", 0.829, 0.0168, 0.9208], ["Mg", 0.5879, 0.4395, 0.8752], ["Si", 0.5135, 0.8424, 0.6263], ["Mg", 0.5907, 0.2451, 0.6968], ["O", 0.1534, 0.1686, 0.9113], ["Mg", 0.9121, 0.114, 0.8584], ["O", 0.5298, 0.0143, 0.6907], ["Si", 0.142, 0.3172, 0.8992], ["Mg", 0.9037, 0.5504, 0.8838], ["Si", 0.9267, 0.5875, 0.9447], ["Si", 0.7631, 0.1462, 0.8071], ["Mg", 0.8535, 0.0078, 0.6374]]}, "definitions": "The barrier for holes is the channel's valence edge less the insulator's, and that for electrons is the insulator's conduction edge less the channel's. By our own rule, the glass's valence edge passes over one filled level for every 20 anions, which in oxides usually puts it 0.2 to 0.7 eV under the highest, and with nitrogen can put it further. Its conduction edge passes over up to as many empty levels that are spread over fewer than ten atoms.", "run_times": ["r²SCAN and HSE06 on the channel's crystal (8 atoms): 8 s on 16 vCPUs (Intel Xeon).", "melt, quench and vibrations of the glass with PET-MAD, 6 runs (117 atoms): 1,470 to 2,475 s each on 4 vCPUs (AMD EPYC, Intel Xeon).", "r²SCAN relaxation of the glass in the DFT code, 6 runs (117 atoms): 83 to 596 s each on 16 vCPUs (AMD EPYC, Intel Xeon).", "levels of the glass in the DFT code, once with HSE06 and twice with dielectric-dependent PBE0, 6 runs (117 atoms): 192 to 571 s each on 16 vCPUs (AMD EPYC, Intel Xeon).", "melt and quench of the insulator on the channel with PET-MAD, 10 runs (292 atoms): 843 to 2,127 s each on 16 vCPUs (AMD EPYC, Intel Xeon).", "r²SCAN relaxation of the stack in the DFT code, 10 runs (388 atoms): 171 to 499 s each on 16 vCPUs (Intel Xeon)."]}